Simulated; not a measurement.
{"formula": "HgZnS2", "space_group": "Pnma", "property": "refractive index and optical absorption", "method": {"name": "r²SCAN+rVV10 by independent particles, moved to HSE06's gap, without excitons, local fields, phonons or spin–orbit coupling", "program": "dft", "known_error": "In our tests on 54 crystals with direct gaps over 1.2 eV, it missed the refractive index measured below the gap by 3% on average, while Abbe numbers were about a quarter too high, and absorption near the edge was often only half the measured."}, "notes": ["Local fields would lower the index and the absorption most for light polarised perpendicular to its layers. In our tests on four layered semiconductors, that index less the one within the layers was 0.2 to 0.6 too high, so a large birefringence may be half the real one, and a small one many times too small or of the wrong sign. If p, d or f levels of Hg form a band edge, spin–orbit coupling mixes them, which can brighten a weak or forbidden transition, though not one that parity forbids, and can shrink the spread between polarisations.", "The onsets share the error of HSE06's gap. In our tests on 150 semiconductors to which it gave 1 to 4 eV, HSE06 missed the measured gap by 0.3 eV on average, and was up to about 1 eV too narrow in ionic ones.", "The remaining notes are on the crystal's structure and ground state.", "Without spin–orbit coupling, a narrow gap in r²SCAN+rVV10 of a compound of Sb, Te, Hg or Tl can be too wide as well as too narrow."], "caution": "Some of these results are doubtful; see the notes after them.", "structure": {"cell": {"a": 6.487, "b": 3.825, "c": 14.087}, "sites": [["Hg", "4c", 0.1294, 0.25, 0.1201], ["Zn", "4c", 0.3162, 0.25, 0.8454], ["S", "4c", 0.1682, 0.25, 0.692], ["S", "4c", 0.2722, 0.25, 0.431]], "relaxed_in": "r²SCAN+rVV10", "starting_structure": "a calculated one from the Alexandria database"}, "values": {"refractive_index_at_long_wavelengths": 2.54, "electronic_permittivity": 6.47, "refractive_index_at_589_nm": 2.82, "refractive_index_at_589_nm_by_polarisation": {"along a": 2.85, "along b": 3.01, "along c": 2.59}, "birefringence_at_long_wavelengths": 0.212, "birefringence_at_589_nm": 0.419, "abbe_number": null, "onset_of_direct_absorption_at_1_per_μm_eV": 2.06, "onset_above_band_gap_eV": 0.25, "onset_of_direct_absorption_at_10_per_μm_eV": 3.14, "direct_absorption_at_589_nm_per_μm": 1.4, "efficiency_of_an_ideal_solar_cell_0.5_μm_thick_by_direct_absorption_percent": 18.0}, "ground_state": {"method": "r²SCAN+rVV10", "program": "dft", "energy_above_hull_meV_per_atom": 81, "magnetic_order": "none"}, "notes_on_the_results": {"notes": ["Every transition is moved up by 0.63 eV, which makes the least direct gap 1.81 eV, as in HSE06. That is also its band gap.", "The transition across r²SCAN+rVV10's least direct gap, at Γ, is forbidden or nearly so: its Kane energy 2|p|²/m is under 0.01 eV. The first transition at that point whose mean Kane energy is 1 eV or more lies 0.20 eV higher.", "Some polarisation reaches 1 per μm at 2.02 eV, and at 2.34 eV all of them do, a spread of 0.32 eV. By axis, it is first reached at 2.34 eV along a, 2.02 eV along b and 2.32 eV along c.", "Up to 9 eV, the mean ε₂, smoothed by 0.1 eV, has peaks of 8.5 at 5.7 eV, 8.2 at 6.2 eV and 7.2 at 8.3 eV.", "Light of 589 nm lies above the direct gap, so the index there is the real part of a complex one, which we haven't tested and which can change fast with the wavelength. The mean index rises by 0.1436 from 656 to 486 nm, for an Abbe number of 12.7, which doesn't count, since the crystal absorbs at or near those wavelengths.", "Sunlight (AM1.5G) offers 19.4 mA/cm² above the band gap of 1.81 eV, of which a film 500 nm thick on a mirror, with no reflection at its front, absorbs 13.0. With only the radiative loss of a perfect absorber with that gap, a film's efficiency would be 18.0%.", "The remaining notes are on the crystal's structure and ground state.", "Another structure of this formula, one built by analogy in space group P-4m2, lies 44 meV per atom below the crystal."]}, "run_times": {"this_property": ["HSE06 single point (16 atoms, 64 k-points): 35 s on 32 vCPUs (Intel Xeon).", "r²SCAN+rVV10 single point with independent-particle optics (16 atoms, 60 k-points, 30-point k-mesh for the optics, 154 bands, k·p interpolation between the k-points): 2.3 min on 4 vCPUs (Intel Xeon).", "r²SCAN+rVV10 single point with independent-particle optics (16 atoms, 60 k-points, 1 k-point for the optics, 24 empty bands): 60 s on 4 vCPUs (Intel Xeon).", "Together these used 32 vCPU-minutes."]}}